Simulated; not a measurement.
{"formula": "LaMg3Sb3", "space_group": "R-3", "property": "spin–orbit splittings at the band edges", "method": {"name": "r²SCAN with spin–orbit coupling", "program": "dft", "known_error": "In our tests on 11 semiconductors with no atom heavier than tellurium, r²SCAN's split-off energies were typically 5% under the measured ones (in Carrier and Wei, arXiv:cond-mat/0403409), while its gaps are usually too narrow, and its spin splittings have had only one test against measurement (Sakano et al., arXiv:1205.3005)."}, "notes": ["The bands, and so the gap, were made self-consistent with spin–orbit coupling, with no atom moved.", "The crystal has an inversion, which with time reversal keeps every level twofold, so no band's spins are split.", "Coordinates of k are in the reciprocal axes of the conventional cell.", "The remaining notes are on the crystal's structure and ground state.", "Without spin–orbit coupling, a narrow gap in r²SCAN+rVV10 of a compound of Sb, Te, Hg or Tl can be too wide as well as too narrow.", "With spin–orbit coupling a gap in r²SCAN+rVV10 is usually too narrow, so it needn't be nearer the real one than the gap without."], "values": {"r²SCAN_gap_without_the_coupling_eV": 1.06, "r²SCAN_gap_with_the_coupling_eV": 0.92, "valence_top_at": "Γ", "conduction_bottom_at": "near k = (0.01, 0.49, 0.58)", "valence_spin_splitting_meV": 0, "valence_spin_splitting_coefficient_α_eV_Å": 0, "conduction_spin_splitting_meV": 0, "conduction_spin_splitting_coefficient_α_eV_Å": 0}, "structure": {"cell": {"a": 8.122, "c": 22.649}, "sites": [["La", "6c", 0, 0, 0.1662], ["Mg", "18f", 0.0041, 0.3263, 0.6221], ["Sb", "18f", 0.0027, 0.3416, 0.4174]], "relaxed_in": "r²SCAN+rVV10", "starting_structure": "a calculated one from the Alexandria database"}, "ground_state": {"method": "r²SCAN+rVV10", "program": "dft", "energy_above_hull_meV_per_atom": 0, "magnetic_order": "none"}, "notes_on_the_results": {"notes": ["Without the coupling, the valence edge at Γ has three levels within 193 meV. With it, the second pair of levels there lies 142 meV lower than the first, and the third 699 meV lower. The closest fit to one threefold level has a split-off energy of 610 meV. That doesn't count as a value, since without the coupling another level lies 655 meV lower, and the coupling here may be strong enough to mingle the two.", "Without the coupling, the conduction edge isn't a threefold level that lies clear of the other bands, so it gets no split-off energy."]}, "run_times": {"this_property": ["r²SCAN single point, 2 runs (14 atoms): 7 s (25 k-points) and 15 s (98 k-points) on 4 vCPUs (AMD EPYC).", "r²SCAN single point with band energies, 2 runs (14 atoms, 25 k-points): 9 s (bands at 44 k-points) and 10 s (bands at 47 k-points) on 16 vCPUs (AMD EPYC).", "r²SCAN single point with band energies, 3 runs (14 atoms, 25 k-points): from 11 s (bands at 15 k-points) to 16 s (bands at 30 k-points) on 4 vCPUs (AMD EPYC), summing to 39 s.", "r²SCAN+SOC single point with band energies (14 atoms, 25 k-points, with a search for the band edges over many further k-points): 22 s on 16 vCPUs (AMD EPYC).", "Together these used 15 vCPU-minutes."]}}